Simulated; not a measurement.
{"formula": "Co2TiAl", "space_group": "Fm-3m", "property": "relaxed structure and ground state", "method": {"name": "r²SCAN+D3", "program": "dft", "in_general": "The crystal is relaxed with density functional theory in a plane-wave PAW code, using r²SCAN+D3, with spin. That is r²SCAN, a meta-GGA functional, with the D3(BJ) correction for dispersion forces. DFT starts from a learned potential's guess (PET-MAD or PET-OMat) where that lies near the starting structure, and from the starting structure too where the guess goes far. A few collinear magnetic orders are tried wherever a moment survives, and the relaxation keeps the starting symmetry unless such an order lowers it. All this is at 0 K, for perfectly ordered crystals, without zero-point energy, spin–orbit coupling or a Hubbard U. D3 adds an attraction between pairs of atoms, whose strength goes by their elements and their numbers of neighbours. It is used with Becke–Johnson damping and without its three-body term. D4 has one, but its pair terms differ too, since they depend on charges and have other fitted numbers. In the binding between layers, chains or molecules, that difference outweighed the triples in about half of 38 crystals that we compared. For some elements the pairs' strength can change abruptly with the number of neighbours, which put steps of up to 75 meV per atom in the energies of their measured crystals as we scaled the cells. Such steps turned up with Cr, Mn, Fe, Co, Ni, Ge, Mo, Tc, Ru, Pd, In, Sn, W, Re, Tl and Pb, though seldom with some of them.", "caveats": ["In our tests, without D3, r²SCAN made most magnetic metals' net moments too large, a few by over half. A weak moment can be several times too large, and even a large one may not be real.", "r²SCAN puts the magnetic metals Cr, Fe and Co too low in energy beside many of their compounds, so one that has been made can seem unstable, most of all where that element is among its competing phases. In our tests, the formation energies of CoSb, Co₂P, Zr₂Co, HfCo₂, FeGe, FeSi and Cr₃Si lay about 0.1 to 0.2 eV per atom above measured ones, but those of Pt's alloys with Cr or Fe (CrPt₃, FePt, FePt₃ and Fe₃Pt) lay about as far below."]}, "notes": ["r²SCAN puts the magnetic metals Cr, Fe and Co too low in energy beside many of their compounds, so one that has been made can seem unstable, most of all where that element is among its competing phases. In our tests, the formation energies of CoSb, Co₂P, Zr₂Co, HfCo₂, FeGe, FeSi and Cr₃Si lay about 0.1 to 0.2 eV per atom above measured ones, but those of Pt's alloys with Cr or Fe (CrPt₃, FePt, FePt₃ and Fe₃Pt) lay about as far below.", "In our tests, without D3, r²SCAN made most magnetic metals' net moments too large, a few by over half. A weak moment can be several times too large, and even a large one may not be real.", "The dispersion term of r²SCAN+D3 can change abruptly with an atom's number of neighbours. As we scaled measured crystals' cells, this put steps of up to 15 meV per atom in the energies of some with Co. We didn't check this crystal or its elements' references for such a step. One could make its cell and energy wrong."], "values": {"volume_Å3_per_atom": 12.11, "density_g_per_cm3": 6.61, "formation_energy_eV_per_atom": -0.624, "band_gap_eV": 0.0, "magnetic_order": "antiferromagnetic", "net_spin_moment_μB_per_formula_unit": 0.0, "largest_atomic_spin_moment_μB": 1.08}, "structure": {"cell": {"a": 5.786}, "sites": [["Co", "8c", 0.25, 0.25, 0.25], ["Ti", "4a", 0, 0, 0], ["Al", "4b", 0.5, 0.5, 0.5]], "relaxed_in": "r²SCAN+D3", "starting_structure": "a calculated one from the Materials Project", "before_relaxation": {"space_group": "Fm-3m", "cell": {"a": 5.799}, "sites": [["Co", "8c", 0.25, 0.25, 0.25], ["Ti", "4a", 0, 0, 0], ["Al", "4b", 0.5, 0.5, 0.5]]}}, "notes_on_the_results": {"notes": ["Relaxed Co₂TiAl: space group Fm-3m, 4 atoms in the primitive cell, 12.11 Å³ per atom, 6.61 g/cm³", "Neighbours: Co has 4 Ti at 2.51 Å, 4 Al at 2.51 Å and 6 Co at 2.89 Å. Ti has 8 Co at 2.51 Å and 6 Al at 2.89 Å. Al has 8 Co at 2.51 Å and 6 Ti at 2.89 Å.", "Formation energy: −0.624 eV per atom, from ferromagnetic fcc Co (space group Fm-3m; r²SCAN+D3 puts this form 24 meV per atom lower than hcp Co), ω-Ti (space group P6/mmm; r²SCAN+D3 puts this form 22 meV per atom lower than hcp Ti) and fcc Al (space group Fm-3m).", "Magnetism: antiferromagnetic, with no net moment. Spins are opposed in 1/3 of the Co–Co pairs at 2.89 Å and in 2/3 at 4.09 Å. The spins form alternating (100) layers, 2.9 Å apart. The moments within atomic spheres, whose radii are about 0.4 of each atom's shortest bond and so grow with it, are Co ±1.08 μB.", "This is the lowest state found from seven collinear starts. On the structure relaxed from parallel spins, rougher runs with fewer k-points give the states these energies in meV per Co, by the share of Co–Co pairs that are opposed: this order (1/3 at 2.88 Å), −13.7; parallel (0.8 μB on Co), 0; 2/3 at 2.88 Å (0.8 μB on Co), +75; half at 2.88 Å, +86. With each relaxed and with the full k-points, this state lies 18.0 meV per Co below parallel spins. The list leaves out further states, from +93 up.", "This order strains the crystal by up to 2.2%, which is averaged out in the structure above.", "Band gap (r²SCAN+D3): none, so it is a metal. Its electrons could fill whole bands, but these overlap the next by at least 1.91 eV. The density of states at the Fermi level, averaged over about 0.1 eV, is 0.25 per eV per atom."]}, "run_times": {"this_calculation": ["r²SCAN+D3 single point, 9 runs: from 4 s (4 atoms, 9×9×9 k-mesh, spin-polarised, light settings) to 44 s (8 atoms, 864 k-points, spin-polarised) on 4 vCPUs, summing to 2.2 min.", "r²SCAN+D3 relaxation (4 atoms, 9×9×9 k-mesh, spin-polarised, 5 steps): 5 s on 4 vCPUs (AMD EPYC).", "r²SCAN+D3 relaxation, 3 runs (spin-polarised): from 5 s (4 atoms, 16×16×16 k-mesh, 5 steps) to 8 s (8 atoms, 864 k-points, 5 steps) on 16 vCPUs (AMD EPYC), summing to 20 s.", "r²SCAN+D3 single point, 2 runs (spin-polarised, light settings): 30 s (8 atoms, 432 k-points) and 43 s (4 atoms, 9×9×9 k-mesh) on 4 vCPUs (Intel Xeon).", "r²SCAN+D3 single point with band energies (8 atoms, 864 k-points, bands at 207 k-points, spin-polarised): 9 s on 16 vCPUs (AMD EPYC).", "s-dftd3, D3 dispersion energies at several volumes (4 atoms): 2 s on 4 vCPUs (AMD EPYC).", "Together these used 22 vCPU-minutes."]}}